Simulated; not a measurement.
{"conductor": "CoAl (CsCl type)", "space_group": "Pm-3m (221)", "shape": "a free-standing (110) film", "atoms_in_the_bare_cut's_repeat": "Al20Co20", "nominal_thickness_nm_at_PBEsol's_lattice": 3.99, "series": ["The (110) films of CoAl (CsCl type)"], "about": "The ballistic conductance counts the channels that are open along the current, with the atoms at rest. It's the most that this perfect periodic structure could pass, with ideal contacts, and isn't a resistivity: a real line conducts far less once it's longer than a mean free path, and roughness can scatter its surface's states most.", "method": "Plane-wave PAW DFT in VASP, in PBEsol, r²SCAN and RPBE, at 450 eV, with the datasets Al and Co, about 15 Å of vacuum and no dipole correction. The structure is PBEsol's, and in r²SCAN and RPBE it's scaled evenly to that method's own bulk volume, without being relaxed again. The self-consistent run, which gives the work function, has a Gaussian smearing of 0.06 eV, and k-points that span 60 Å or more. In its fixed potential we took the bands and their slopes at 192 k-points in PBEsol. Our own script then continued each level linearly across its cell of that mesh, found the chemical potential at 300 K, and averaged the number of open channels over the electrons' energies. The bulk's values are calculated likewise, along the same direction. The nominal thickness is that of a layer that holds the conductor's atoms at the bulk's mean volume for an atom. The excess energy is at 0 K, over as much of the bulk crystal as its atoms make. 1 fΩ m² is 10⁻¹⁵ Ω m², and one quantum is 77.5 µS.", "structure_found_by": "It's a flat cut through the crystal. It keeps PBEsol's bulk lattice along its plane, in the shortest repeat. PBEsol relaxed all its atoms, both as cut and from a shaken start with no symmetry. The shaken one ended no lower, to within 11 meV, so PBEsol then relaxed the other. Longer repeats and other packings weren't searched, so it needn't be the lowest form, and a real film might reconstruct or break up. PBEsol's relaxation has 0.1 eV of smearing, and k-points that span 40 Å or more. With those it also tried a start with parallel moments and one with mixed signs. No moment of 0.1 μB stayed that lowers the cell by 3 meV, so the final runs start with no spin.", "tests": "Our sums gave free electrons' exact conductance within 1% in one, two and three dimensions, but they can miscount at a node or a small gap, usually upwards, unless the mesh there is very fine. Several metals' bulk conductances are within about 1% of those that a second code, our DFT code, gave by another method, and CoSi's and CuAl2's within 3%. A finer mesh moved most tested bulks' by at most about 1%. In seven films, of Cu, Ru, Mo, NiAl, MoP, CoSi and NbAs, a cutoff of 600 eV, 5 Å more vacuum, denser k-points or a finer mesh for the bands moved r²SCAN's conductance by at most 1.1%, its excess energy by 0.4% and its work function by 0.03 eV (0.7%). ", "lab_check": "The conductance hasn't been checked against measurements. The work functions missed our check, on 24 clean faces of ten elements, in films of 1.5 nm or more, against Derry, Kern and Worth's recommended values (as arXiv:1902.07811 quotes them). On average r²SCAN's were 0.28 eV (5.9%) off, PBEsol's 0.20 eV (4.2%) and RPBE's 0.41 eV (8.7%), mostly too low, where our mark was 5%. Their changes between faces were 38 to 43% off, against a mark of 35%, though about 89% had the right sign.", "results": {"PBEsol": {"ballistic_conductance_along": {"[001]": {"in_quanta_of_2e2_over_h_per_nm_of_width": 26.2, "per_area_of_the_cross_section_per_fOhm_m2": 0.509, "the_bulk's_per_fOhm_m2": 0.486, "over_the_bulk's": 1.05, "quanta_with_the_chemical_potential_shifted_by_eV": {"-0.2": 25.3, "-0.1": 24.5, "+0.1": 31.0, "+0.2": 40.9}, "conductivity_over_the_bulk's_if_all_states_had_one_lifetime": 0.864}, "[1-10]": {"in_quanta_of_2e2_over_h_per_nm_of_width": 19.3, "per_area_of_the_cross_section_per_fOhm_m2": 0.374, "the_bulk's_per_fOhm_m2": 0.436, "over_the_bulk's": 0.857, "quanta_with_the_chemical_potential_shifted_by_eV": {"-0.2": 19.2, "-0.1": 18.2, "+0.1": 23.2, "+0.2": 30.1}, "conductivity_over_the_bulk's_if_all_states_had_one_lifetime": 0.711}}, "density_of_states_at_the_chemical_potential_per_eV_and_atom_of_the_conductor": 0.363, "the_bulk's_density_of_states": 0.343, "work_function_eV": 4.95, "excess_energy_eV_per_atom": 0.084, "excess_energy_per_nominal_surface_J_m2": 2.4}, "r²SCAN": {"lengths_scaled_by": 0.9994, "ballistic_conductance_along": {"[001]": {"in_quanta_of_2e2_over_h_per_nm_of_width": 23.2, "per_area_of_the_cross_section_per_fOhm_m2": 0.45, "the_bulk's_per_fOhm_m2": 0.416, "over_the_bulk's": 1.08, "quanta_with_the_chemical_potential_shifted_by_eV": {"-0.2": 22.0, "-0.1": 23.2, "+0.1": 26.4, "+0.2": 34.3}, "conductivity_over_the_bulk's_if_all_states_had_one_lifetime": 0.854}, "[1-10]": {"in_quanta_of_2e2_over_h_per_nm_of_width": 17.1, "per_area_of_the_cross_section_per_fOhm_m2": 0.333, "the_bulk's_per_fOhm_m2": 0.379, "over_the_bulk's": 0.878, "quanta_with_the_chemical_potential_shifted_by_eV": {"-0.2": 16.9, "-0.1": 17.3, "+0.1": 19.2, "+0.2": 24.5}, "conductivity_over_the_bulk's_if_all_states_had_one_lifetime": 0.715}}, "density_of_states_at_the_chemical_potential_per_eV_and_atom_of_the_conductor": 0.328, "the_bulk's_density_of_states": 0.299, "work_function_eV": 4.93, "excess_energy_eV_per_atom": 0.085, "excess_energy_per_nominal_surface_J_m2": 2.43}, "RPBE": {"lengths_scaled_by": 1.0172, "ballistic_conductance_along": {"[001]": {"in_quanta_of_2e2_over_h_per_nm_of_width": 25.5, "per_area_of_the_cross_section_per_fOhm_m2": 0.487, "the_bulk's_per_fOhm_m2": 0.467, "over_the_bulk's": 1.04, "quanta_with_the_chemical_potential_shifted_by_eV": {"-0.2": 24.2, "-0.1": 24.1, "+0.1": 31.3, "+0.2": 41.6}, "conductivity_over_the_bulk's_if_all_states_had_one_lifetime": 0.854}, "[1-10]": {"in_quanta_of_2e2_over_h_per_nm_of_width": 18.8, "per_area_of_the_cross_section_per_fOhm_m2": 0.359, "the_bulk's_per_fOhm_m2": 0.419, "over_the_bulk's": 0.857, "quanta_with_the_chemical_potential_shifted_by_eV": {"-0.2": 18.7, "-0.1": 18.1, "+0.1": 23.1, "+0.2": 29.9}, "conductivity_over_the_bulk's_if_all_states_had_one_lifetime": 0.71}}, "density_of_states_at_the_chemical_potential_per_eV_and_atom_of_the_conductor": 0.394, "the_bulk's_density_of_states": 0.374, "work_function_eV": 4.73, "excess_energy_eV_per_atom": 0.071, "excess_energy_per_nominal_surface_J_m2": 1.96}}, "agreement_on_the_conductance_per_area": {"[001]": {"range_across_methods_as_percent_of_their_mean": 12, "it_is": "above the bulk's in every method"}, "[1-10]": {"range_across_methods_as_percent_of_their_mean": 11, "it_is": "below the bulk's in every method"}}, "inside_the_film": {"about": "In PBEsol. The shares of the conductance along [001] weigh each state by its projections on the atoms' spheres, which favour d orbitals.", "layers": 20, "spacings_of_the_top_layers_in_the_bulk_and_here_A": [[1.996, 2.012], [1.996, 1.992], [1.996, 1.996]], "percent_of_the_conductance_by_layer_from_the_top": [["AlCo", 10.3], ["AlCo", 5.5], ["AlCo", 4.3], ["AlCo", 3.9], ["AlCo", 4.2], ["AlCo", 4.2], ["AlCo", 4.3], ["AlCo", 4.4], ["AlCo", 4.4], ["AlCo", 4.4], ["AlCo", 4.4], ["AlCo", 4.4], ["AlCo", 4.4], ["AlCo", 4.3], ["AlCo", 4.2], ["AlCo", 4.2], ["AlCo", 3.9], ["AlCo", 4.3], ["AlCo", 5.5], ["AlCo", 10.3]], "surface_states": {"about": "States with over three quarters of their weight within 5 Å of the outermost atoms. We haven't tested which of them are topological.", "percent_of_the_conductance": 16, "percent_of_the_atoms_that_lie_there": 30}}, "structure_in_PBEsol": {"repeat_A": [[2.8232, 0.0, 0.0], [0.0, 3.9926, 0.0]], "currents'_directions": {"[001]": [1.0, 0.0, 0.0], "[1-10]": [0.0, 1.0, 0.0]}, "atoms_A": [["Al", 1.412, 0.0, 7.378], ["Co", 0.0, 1.996, 7.575], ["Al", 1.412, 1.996, 9.478], ["Co", 0.0, 0.0, 9.499], ["Al", 1.412, 0.0, 11.468], ["Co", 0.0, 1.996, 11.492], ["Al", 1.412, 1.996, 13.471], ["Co", 0.0, 0.0, 13.48], ["Al", 1.412, 0.0, 15.47], ["Co", 0.0, 1.996, 15.472], ["Al", 1.412, 1.996, 17.466], ["Co", 0.0, 0.0, 17.467], ["Al", 1.412, 0.0, 19.462], ["Co", 0.0, 1.996, 19.463], ["Al", 1.412, 1.996, 21.459], ["Co", 0.0, 0.0, 21.459], ["Al", 1.412, 0.0, 23.456], ["Co", 0.0, 1.996, 23.456], ["Al", 1.412, 1.996, 25.452], ["Co", 0.0, 0.0, 25.452], ["Al", 1.412, 0.0, 27.448], ["Co", 0.0, 1.996, 27.448], ["Al", 1.412, 1.996, 29.444], ["Co", 0.0, 0.0, 29.444], ["Al", 1.412, 0.0, 31.441], ["Co", 0.0, 1.996, 31.441], ["Al", 1.412, 1.996, 33.438], ["Co", 0.0, 0.0, 33.437], ["Al", 1.412, 0.0, 35.434], ["Co", 0.0, 1.996, 35.433], ["Al", 1.412, 1.996, 37.43], ["Co", 0.0, 0.0, 37.428], ["Al", 1.412, 0.0, 39.429], ["Co", 0.0, 1.996, 39.42], ["Al", 1.412, 1.996, 41.432], ["Co", 0.0, 0.0, 41.408], ["Al", 1.412, 0.0, 43.422], ["Co", 0.0, 1.996, 43.401], ["Al", 1.412, 1.996, 45.522], ["Co", 0.0, 0.0, 45.325]]}, "run_times": ["PBEsol relaxation of a bulk crystal, in VASP (2 atoms): 5 s on 16 vCPUs (AMD EPYC).", "PBEsol bands of a bulk crystal, in VASP (2 atoms): 82 s on 16 vCPUs (AMD EPYC).", "r²SCAN relaxation of a bulk crystal, in VASP, 2 runs (2 atoms): 16 to 30 s each on 16 vCPUs (AMD EPYC).", "r²SCAN bands of a bulk crystal, in VASP (2 atoms): 194 s on 16 vCPUs (AMD EPYC).", "RPBE relaxation of a bulk crystal, in VASP, 2 runs (2 atoms): 6 to 12 s each on 16 vCPUs (AMD EPYC).", "RPBE bands of a bulk crystal, in VASP (2 atoms): 70 s on 16 vCPUs (AMD EPYC).", "PBEsol relaxation of a film, in VASP, 3 runs (40 atoms): 594 to 1,852 s each on 32 vCPUs (AMD EPYC, Intel Xeon).", "PBEsol single point of a film, in VASP, 2 runs (40 atoms): 2,066 to 2,638 s each on 32 vCPUs (AMD EPYC, Intel Xeon).", "PBEsol bands of a film, in VASP (40 atoms): 6,089 s on 32 vCPUs (Intel Xeon).", "PBEsol single point of a bulk crystal, in VASP (2 atoms): 19 s on 16 vCPUs (AMD EPYC).", "r²SCAN bands of a film, in VASP (40 atoms): 6,831 s on 32 vCPUs (AMD EPYC).", "r²SCAN single point of a bulk crystal, in VASP (2 atoms): 67 s on 16 vCPUs (AMD EPYC).", "RPBE bands of a film, in VASP (40 atoms): 3,250 s on 32 vCPUs (AMD EPYC).", "RPBE single point of a bulk crystal, in VASP (2 atoms): 67 s on 16 vCPUs (AMD EPYC)."]}